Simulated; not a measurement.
{"formula": "Sc3RhAu2", "space_group": "P4/mmm", "property": "electric field gradients and quadrupole couplings", "method": {"name": "r²SCAN", "program": "dft", "known_error": "These runs use's own PAW data, which differ from the ground state's."}, "notes": ["The gradients are for atoms at rest. Vzz is the tensor's principal value of largest size. A coupling is the size of eQVzz/h, for the isotope's tabulated quadrupole moment Q (Stone, IAEA, INDC(NDS)-0833, 2021). A site's number counts its element's sites in the structure's order.", "Spin–orbit coupling is left out, which can move the gradients at and beside Au. In our tests it moved some heavy elements' by next to nothing, and Bi's in Bi₂Se₃ by over half."], "caution": "Some of these results are doubtful; see the notes after them.", "values": {"sites": {"Sc1": {"Vzz_1e21_V_per_m2": -0.61, "asymmetry": 0.0, "isotope": "45Sc", "quadrupole_coupling_size_MHz": 3.22, "highest_NQR_line_MHz": 0.691}, "Sc2": {"Vzz_1e21_V_per_m2": 0.14, "asymmetry": 0.0, "isotope": "45Sc", "quadrupole_coupling_size_MHz": 0.745, "highest_NQR_line_MHz": 0.16}, "Rh": {"Vzz_1e21_V_per_m2": -1.32, "asymmetry": 0.0}, "Au": {"Vzz_1e21_V_per_m2": -2.99, "asymmetry": 0.0, "Vzz_axis": "along c", "isotope": "197Au", "quadrupole_coupling_size_MHz": 39.6, "highest_NQR_line_MHz": 19.8}}}, "structure": {"cell": {"a": 3.294, "c": 10.19}, "sites": [["Sc", "1a", 0, 0, 0], ["Sc", "2g", 0, 0, 0.3454], ["Rh", "1d", 0.5, 0.5, 0.5], ["Au", "2h", 0.5, 0.5, 0.1745]], "relaxed_in": "r²SCAN", "starting_structure": "a calculated one from the Alexandria database"}, "ground_state": {"method": "r²SCAN", "program": "dft", "energy_above_hull_meV_per_atom": 20, "magnetic_order": "none"}, "notes_on_the_results": {"notes": ["By Löwdin's projections in the DFT code, Au's d orbitals hold 9.60 electrons, and dxy + dx²−y² − (dxz + dyz)/2 − dz² is +0.01, with z along the axis of Vzz. These counts move charge from anions to cations, so they compare only between sites with like neighbours, and to about 0.03 electron. A positive imbalance makes Vzz more positive, but uneven p orbitals, which aren't counted, often outweigh it.", "The gradient at Au is less sure than the known error says. Those of linear gold(I) were 11 to 38% too small, and those of square-planar gold(III) up to 1.9 mm/s off, most of all where the measured one is near zero.", "At Sc1, Sc2 and Rh, a coarser mesh of k-points may change the gradient by up to a quarter, or by 0.04 × 10²¹ V/m² where it is small."]}, "run_times": {"this_property": ["r²SCAN single point with electric field gradients (6 atoms, 3,528 k-points): 32 s on 4 vCPUs (Intel Xeon).", "r²SCAN single point with electric field gradients on a coarser k-mesh as a check (6 atoms, 1,800 k-points): 23 s on 4 vCPUs (Intel Xeon).", "r²SCAN single point (6 atoms, 768 k-points): 16 s on 4 vCPUs (AMD EPYC).", "Together these used 4.7 vCPU-minutes."]}}